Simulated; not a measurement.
{"property": "the formation energy and dipole of a step, from a vicinal face", "crystal": "bcc Ta", "terrace": "(110)", "step": "the step along [1-11]", "vicinal_face": "(4 3 -1)", "PBEsol_sizes_ang": {"terraces' width": 9.38, "step's period": 2.84, "step's height": 2.32}, "series": ["The step along [1-11] on Ta(110), by the terraces' width", "The step along [1-11] between (110) terraces, on the (4 3 -1) faces of bcc crystals, by the crystal"], "method": "Plane-wave PAW DFT in VASP 6.6.1, in r²SCAN+rVV10, PBEsol, RPBE and LDA, with the dataset Ta_pv (made for PBE), a cutoff of 400 eV and 0.3 eV of first-order Methfessel–Paxton smearing, from which the energies are extrapolated to none. In rVV10, b is 11.95. PBEsol relaxed the atoms, keeping their symmetry, until no force passed 0.009 eV/Å, with rough real-space projectors and 26 k-points in the whole zone. Each method's energy is a single point on that structure, stretched to the method's own bulk lattice, on 138 k-points in PBEsol and as dense a mesh in the others. Each slab's energy includes a small correction for the truncation of its Ewald sum. The runs have no spin. There is no spin–orbit, zero-point or thermal term. No reconstruction was tried, though some real faces and edges have one.", "definitions": "A vicinal face is a regular staircase of terraces and steps, each one layer high. The step's energy is the face's energy less that of its terraces, for each period or length of step, so it includes the steps' interaction at this spacing. The terraces' part is read from a straight line through the energies of relaxed flat slabs of 3 to 11 layers, whose single points have 1392 k-points, at as many Ta atoms for the area projected on the terrace. That fit, and the mean that gives the terrace's work function, weight the thicker slabs more. The dipole is the fall in the work function from the flat terrace's, times the face's area for each period of step and the vacuum's permittivity, and is positive with its positive end outward. Each slab was cut from the bulk crystal with a centre of inversion, so that its two faces are alike, and no atom is held. Lengths are in Å, and atoms are listed from the outermost in. Neighbours are those within 3.41 Å as cut. An atom's move and the mean change in its distances to them are from the slab as cut. Its d centre is the mean energy of its filled d states, relative to the Fermi level.", "known_errors": "This method missed our check against 13 measured step energies, some of which are free energies at high temperature. r²SCAN+rVV10's median error was 17% (PBEsol 11%, LDA 14%, RPBE 41%), within our mark of 20%, but only 61% of clearly different pairs came in the right order, where we asked for 80%. Its eight values on Cu, Ag, Pt and Pb were all within 20%, and two on TiN(100) within 31%. On Nb(110) it was five times the measured value, whose surface probably held oxygen. Its dipoles were 28% under the measured one on Cu(111), and 76% under on Pt(111). In PBEsol tests, steps' energies on Cu(111), Cu(100), Ru(0001), Mo(110) and Ir(111) stayed within ±1.5% in slabs 16 to 24 Å thick. Al's were up to 17% higher at 18 Å than at 24 Å with a denser k-mesh and wider smearing, and their dipoles were up to 3.5 times as large, or of the other sign. From 24 to 36 Å, four of Al's then stayed within ±3%, though their dipoles still moved by 10 to 28%. One on Ir(110) varied by ±9% from 18 to 30 Å, one on Pb(100) by ±10% from 18 to 24 Å, and one on Pb(111) by ±13% from 18 to 36 Å. On wide terraces of Cu and Ag, a k-mesh 1.7 times as dense each way moved them by 1 to 3%. Relaxing in each method moved those on Cu, Ru, Mo and TiN(100) by at most 0.5%. None of 13 steps found a lower structure when shaken in a cell twice as long.", "step_energy_meV_per_period": {"r²SCAN+rVV10": 551, "PBEsol": 523, "RPBE": 461, "LDA": 527}, "step_energy_meV_per_ang": {"r²SCAN+rVV10": 192.8, "PBEsol": 184.0, "RPBE": 159.3, "LDA": 186.7}, "agreement": "The methods agree on its sign, and their range is 18% of their mean.", "changes_in_PBEsol's_energy_per_period_in_numerical_checks": {"a slab about 13 Å thick in place of 18": "+22 meV (4%)", "a k-mesh about 1.25 times as coarse each way": "+3 meV (1%)", "the two flat slabs of the nearest thicknesses in place of the line through all": "+8 meV (2%)"}, "trial_with_spin": "In r²SCAN+rVV10, on the relaxation's k-mesh and begun with 1 μB on each transition-metal atom, the thinner slab kept up to 0.30 μB on an atom, and changed in energy by -8 meV for each period of step, with its terrace and all that lies beneath.", "vicinal_face's_surface_energy_J_per_m2": {"r²SCAN+rVV10": 3.047, "PBEsol": 2.82, "RPBE": 2.417, "LDA": 2.881}, "vicinal_face's_work_function_eV": {"r²SCAN+rVV10": 4.41, "PBEsol": 4.38, "RPBE": 4.15, "LDA": 4.55}, "step_dipole_debye_per_period": {"r²SCAN+rVV10": 0.402, "PBEsol": 0.345, "RPBE": 0.358, "LDA": 0.317}, "change_in_PBEsol's_dipole_on_the_thinner_slab": "+0.000 debye (0%)", "in_PBEsol": {"missing_neighbours_per_period_beyond_the_terraces'": 2.0, "estimate_from_the_terrace's_energy_and_square_roots_of_neighbour_counts_meV_per_period": 684, "fall_in_the_step's_energy_by_relaxation_meV_per_period": 147, "slab": {"face": "(4 3 -1)", "atoms": {"Ta": 27}, "thickness_in_the_terrace's_layers": 7.7, "cell_ang": [[2.843, 0.0, 0.0], [-0.948, 9.663, 0.0], [0.0, 0.0, 28.7]], "upper_face's_atoms_that_lack_neighbours": ["Ta at 1.00 4.77 22.50; 8 neighbours; moved by +0.06 -0.07 -0.21; bonds -3.2%; d centre -1.52 eV", "Ta at -0.02 2.29 21.96; 10 neighbours; moved by -0.02 +0.06 -0.12; bonds -1.8%; d centre -1.64 eV", "Ta at 1.01 9.36 21.38; 10 neighbours; moved by +0.06 +0.07 -0.05; bonds -0.9%; d centre -1.53 eV", "Ta at -0.04 6.71 20.84; 12 neighbours; moved by -0.04 +0.02 +0.05; bonds -0.2%; d centre -1.65 eV"]}}, "terrace's_surface_energy_J_per_m2": {"r²SCAN+rVV10": 2.811, "PBEsol": 2.591, "RPBE": 2.223, "LDA": 2.647}, "terrace's_work_function_eV": {"r²SCAN+rVV10": 4.96, "PBEsol": 4.85, "RPBE": 4.62, "LDA": 4.99}, "bulk_lattices_ang": {"r²SCAN+rVV10": {"a": 3.303}, "PBEsol": {"a": 3.282}, "RPBE": {"a": 3.339}, "LDA": {"a": 3.259}}, "doubts": ["Some of these results are doubtful; see the notes after them."], "notes_on_the_results": {"doubts": ["In r²SCAN+rVV10, spin lowers the thinner slab by 8 meV for each period of step, so that method's values, which are without spin, aren't of its lowest state. The other methods weren't tried with spin."]}, "run_times": ["r²SCAN+rVV10 fit of a bulk lattice, in VASP (1 atoms): 131 s on 16 vCPUs (AMD EPYC).", "PBEsol fit of a bulk lattice, in VASP (1 atoms): 31 s on 16 vCPUs (AMD EPYC).", "RPBE fit of a bulk lattice, in VASP (1 atoms): 37 s on 16 vCPUs (AMD EPYC).", "LDA fit of a bulk lattice, in VASP (1 atoms): 33 s on 16 vCPUs (AMD EPYC).", "PBEsol relaxation of a slab, in VASP, 11 runs (3 to 27 atoms): 57 to 1,126 s each on 16 vCPUs (AMD EPYC, Intel Xeon).", "r²SCAN+rVV10 single point of a slab, in VASP, 12 runs (3 to 27 atoms): 225 to 3,660 s each on 16 vCPUs (AMD EPYC, Intel Xeon).", "PBEsol single point of a slab, in VASP, 12 runs (3 to 27 atoms): 73 to 1,865 s each on 16 vCPUs (AMD EPYC, Intel Xeon).", "RPBE single point of a slab, in VASP, 10 runs (3 to 27 atoms): 98 to 2,108 s each on 16 vCPUs (AMD EPYC, Intel Xeon).", "LDA single point of a slab, in VASP, 10 runs (3 to 27 atoms): 97 to 1,755 s each on 16 vCPUs (AMD EPYC)."]}